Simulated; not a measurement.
{"material": "amorphous SiO₂/largely crystalline HfO₂ with an oxide layer of 75% P and 25% La", "family": "dipole layers between amorphous silica and largely crystalline hafnia", "design": {"dopant": "La", "codopant": "P", "share": 75}, "added_cations_1e14_per_cm2": {"La": 1.81, "P": 5.44}, "method": "Learned potentials made this structure. NEP89 quenched the two films, and PET-MAD relaxed them, and then, with every mass set to 25 u, melted the middle of the stack at 5000 K, held it at 3200 K for 4.5 ps, cooled it to 1400 K in 9 ps and then to 100 K, and relaxed it. r²SCAN at 500 eV (PAW, Γ point, dipole correction) then relaxed it for up to 12 steps, towards 0.12 eV/Å. Atoms tagged 0 stayed where the potentials put them, and those tagged 2 moved as one body. The undoped stacks' and crystalline oxides' values were calculated beforehand in the DFT code, with the same PAW files. A threshold shift is the vacuum step of a blank, which is the same stack with a layer of HfO₂, less this stack's. In trials with P alone, no chain of bonds joined the silica to the hafnia in 3 of 16 cells. The shift of such a cell is that of two separate faces with the oxide between them, and not of a bonded gate stack.", "check_against_measurements": "This method missed its check: for six elements, differences between mean shifts were 0.32 V off, where 0.25 was allowed and predicting no change gives 0.44. That supports a large change's direction, and not its size. The other quantities are unchecked. No measured shift was compared for P.", "limits": "There is no silicon channel, gate metal or fixed charge, and the layer was put at the interface by hand. The potentials have no explicit long-range electrostatics. PET-MAD's energies favour large dipoles more than r²SCAN's do, so it probably exaggerates differences between layers. The slab's free faces can set its gap. The melt's height is fixed by an assumed volume for each oxide, which the added thickness mostly repeats.", "note": "This is one small glass. Its step scatters from glass to glass by 0.6 to 1.2 V, depending on the layer, so only the mean of many is a prediction. A state's shares are as the DFT code divides it among the atoms, and another division would give other shares.", "zero_of_the_shifts": "The blank only adds HfO₂ to HfO₂, which should shift nothing, yet its vacuum step lies 0.26 ± 0.05 V from that of the stack with no layer, for an unknown cause. So the zero of these shifts is unsure by about that much, and those from the blank were mostly more negative than the measured ones.", "threshold_shift_of_all_cells_V": {"mean": -0.51, "standard_error": 0.103, "cells": 127, "mean_from_the_stack_with_no_layer": -0.246}, "r2SCAN": {"vacuum_step_hafnia_less_silica_eV": -2.729, "slab_gap_eV": 3.299, "highest_filled_state_shares": {"Si": 0.01, "O": 0.96, "Hf": 0.0, "La": 0.01, "P": 0.02}, "lowest_empty_state_shares": {"Si": 0.0, "O": 0.39, "Hf": 0.61, "La": 0.0, "P": 0.0}, "threshold_shift_V": 0.934, "largest_force_left_eV_per_angstrom": 0.755, "dopants": {"La": {"effective_coordination_number": 5.8, "oxygen_bond_angstrom": 2.483, "share_of_its_oxygens_on_Si": 0.17, "share_of_its_oxygens_on_Hf": 0.17}, "P": {"effective_coordination_number": 3.89, "oxygen_bond_angstrom": 1.538, "share_of_its_oxygens_on_Si": 0.13, "share_of_its_oxygens_on_Hf": 0.48}}, "Si_O_Si_bridges": 46, "oxygens_on_one_Si": 4, "O_O_bonds": 0}, "structure_from_the_learned_potentials": {"cell_angstrom": [10.5, 10.5, 30.0], "elements": "Si O O Si O O Si O O O O O O O O O O O Si Si O Si O O O O Si Si O O Si O O Si Si O Si O Si Si O O O O Si Si O O O O O O O Si Si O O O Si Si Si O O Si O O O Si O O O Si O O O O Hf O O O O Hf O O O O Hf O O O O O O Hf O Hf O O Hf O O O O Hf Hf Hf Hf Hf O Hf Hf Hf Hf O Hf Hf Hf O Hf O O O O Hf O Hf O O O O O O O O O O Hf O O Hf O Hf O O O O La O O P P O O P O P O O O O O O O La O P O O P O", "tags": "00100110100011011001000010011011101100100111100001101101110010010111010111121121111211222212122221221222112121112122112211122111221212221122211211111111111111111111111111", "positions_angstrom": [[9.808, 4.388, 5.97], [6.827, 3.411, 7.764], [9.603, 6.411, 12.262], [0.954, 9.727, 6.417], [6.502, 7.398, 5.421], [4.897, 6.717, 9.841], [2.969, 4.509, 9.151], [2.878, 5.903, 8.326], [8.587, 7.52, 9.76], [0.759, 0.532, 5.432], [5.803, 4.938, 5.973], [9.678, 7.114, 7.425], [5.214, 5.618, 12.261], [3.513, 1.888, 11.436], [9.866, 4.404, 7.585], [3.076, 8.377, 9.181], [9.255, 1.178, 11.822], [4.779, 7.23, 7.259], [6.358, 0.833, 6.405], [8.861, 10.286, 11.037], [8.28, 4.0, 5.576], [10.03, 7.358, 5.862], [0.396, 3.266, 5.477], [7.738, 0.859, 7.304], [6.316, 4.402, 10.158], [0.888, 8.255, 5.736], [6.811, 3.658, 6.167], [9.889, 7.14, 10.729], [2.332, 9.936, 11.166], [4.859, 0.7, 7.122], [10.431, 4.316, 9.095], [3.156, 7.407, 11.663], [5.729, 2.987, 12.311], [3.263, 0.778, 7.556], [5.811, 3.335, 9.048], [3.254, 4.898, 10.716], [3.914, 7.117, 8.602], [10.159, 9.804, 7.439], [5.112, 1.783, 11.43], [6.037, 6.415, 6.617], [4.265, 3.652, 8.583], [10.162, 3.639, 12.353], [5.732, 1.924, 9.911], [1.512, 3.843, 9.014], [4.139, 6.2, 11.192], [0.844, 1.93, 6.282], [7.196, 6.24, 7.775], [6.655, 10.052, 5.424], [10.175, 5.834, 5.296], [1.078, 1.747, 10.931], [10.247, 5.661, 9.952], [2.39, 1.992, 6.845], [0.839, 7.838, 10.491], [2.444, 0.972, 10.647], [7.415, 8.677, 5.819], [9.382, 8.885, 11.67], [9.635, 3.124, 9.893], [3.016, 0.926, 9.135], [9.21, 0.554, 7.951], [8.287, 7.394, 8.194], [10.148, 2.408, 11.26], [6.299, 2.237, 5.561], [8.869, 8.301, 5.174], [2.328, 8.404, 10.646], [10.222, 1.77, 7.482], [7.694, 4.716, 12.325], [7.22, 10.206, 11.031], [6.234, 4.433, 11.778], [7.6, 8.695, 7.461], [9.163, 0.204, 9.506], [2.43, 9.941, 7.085], [9.217, 4.871, 12.787], [1.74, 8.008, 19.57], [7.732, 3.043, 19.523], [6.161, 5.309, 21.083], [6.31, 9.022, 24.814], [2.743, 9.545, 19.126], [2.77, 0.11, 21.095], [2.812, 9.025, 24.816], [6.795, 5.421, 15.35], [8.061, 5.518, 19.056], [4.913, 1.909, 17.453], [8.681, 4.424, 16.79], [4.557, 6.619, 22.812], [1.567, 0.803, 18.902], [3.565, 8.875, 17.393], [4.555, 2.622, 24.388], [9.809, 6.583, 24.773], [1.059, 9.344, 23.003], [2.809, 3.77, 24.826], [5.117, 6.126, 18.775], [6.306, 1.329, 24.759], [6.67, 7.942, 20.61], [2.809, 10.459, 23.283], [1.051, 1.374, 22.803], [6.311, 10.46, 23.286], [4.555, 1.369, 22.803], [10.029, 9.263, 14.676], [9.81, 10.464, 23.289], [9.81, 9.027, 24.821], [9.861, 0.326, 21.182], [4.56, 9.342, 22.997], [8.059, 1.373, 22.807], [4.561, 7.876, 24.393], [4.247, 1.623, 20.768], [9.408, 3.993, 18.664], [1.056, 2.622, 24.393], [0.894, 6.592, 20.633], [6.304, 3.77, 24.816], [8.319, 1.474, 20.689], [8.25, 6.665, 20.716], [1.091, 1.563, 20.738], [8.062, 7.876, 24.394], [6.98, 1.511, 17.117], [6.307, 5.21, 23.292], [2.808, 5.211, 23.299], [6.095, 9.521, 19.606], [3.004, 4.52, 18.373], [1.06, 7.878, 24.398], [9.807, 1.331, 24.764], [5.098, 8.074, 15.619], [5.108, 2.807, 19.456], [10.062, 2.725, 20.229], [9.809, 5.213, 23.299], [8.062, 6.622, 22.811], [6.235, 4.434, 19.081], [9.792, 5.315, 21.206], [6.37, 0.494, 21.074], [8.06, 4.096, 23.006], [8.063, 9.344, 23.001], [2.84, 5.856, 21.117], [2.809, 6.583, 24.769], [9.764, 7.801, 20.526], [2.805, 1.328, 24.754], [1.058, 4.097, 23.011], [6.312, 6.58, 24.764], [1.222, 1.596, 17.054], [4.323, 8.626, 20.114], [4.554, 4.093, 23.001], [8.057, 2.624, 24.393], [9.806, 3.773, 24.825], [4.608, 6.695, 20.652], [5.537, 3.847, 17.226], [1.055, 6.624, 22.815], [1.905, 5.698, 16.523], [6.133, 8.406, 12.442], [8.21, 8.025, 13.848], [7.359, 10.216, 13.555], [8.747, 10.308, 16.538], [4.912, 9.176, 16.64], [8.283, 5.418, 15.676], [2.668, 2.738, 20.915], [9.433, 1.852, 17.777], [10.213, 10.256, 15.753], [0.072, 1.204, 15.351], [8.259, 0.886, 17.571], [8.763, 6.843, 15.88], [0.78, 3.568, 17.489], [9.147, 4.906, 14.413], [0.623, 5.438, 18.838], [3.076, 2.034, 16.729], [7.975, 0.197, 18.973], [4.516, 0.455, 19.01], [4.479, 5.836, 16.5], [0.749, 9.999, 16.857], [6.466, 9.869, 12.37], [6.072, 9.006, 17.693], [5.262, 0.349, 12.221], [1.688, 4.871, 17.765], [4.912, 0.135, 16.206]]}, "structure_after_r2SCAN": {"cell_angstrom": [10.5, 10.5, 30.0], "elements": "Si O O Si O O Si O O O O O O O O O O O Si Si O Si O O O O Si Si O O Si O O Si Si O Si O Si Si O O O O Si Si O O O O O O O Si Si O O O Si Si Si O O Si O O O Si O O O Si O O O O Hf O O O O Hf O O O O Hf O O O O O O Hf O Hf O O Hf O O O O Hf Hf Hf Hf Hf O Hf Hf Hf Hf O Hf Hf Hf O Hf O O O O Hf O Hf O O O O O O O O O O Hf O O Hf O Hf O O O O La O O P P O O P O P O O O O O O O La O P O O P O", "tags": "00100110100011011001000010011011101100100111100001101101110010010111010111121121111211222212122221221222112121112122112211122111221212221122211211111111111111111111111111", "positions_angstrom": [[9.808, 4.388, 5.97], [6.827, 3.411, 7.764], [9.638, 6.47, 12.128], [0.954, 9.727, 6.417], [6.502, 7.398, 5.421], [4.909, 6.71, 9.83], [2.992, 4.508, 9.144], [2.878, 5.903, 8.326], [8.688, 7.494, 9.762], [0.759, 0.532, 5.432], [5.803, 4.938, 5.973], [9.678, 7.114, 7.425], [5.262, 5.617, 12.249], [3.498, 1.945, 11.433], [9.866, 4.404, 7.585], [3.068, 8.365, 9.195], [9.117, 1.438, 11.791], [4.779, 7.23, 7.259], [6.358, 0.833, 6.405], [8.808, 10.512, 11.045], [8.28, 4.0, 5.576], [10.03, 7.358, 5.862], [0.396, 3.266, 5.477], [7.738, 0.859, 7.304], [6.373, 4.403, 10.166], [0.888, 8.255, 5.736], [6.811, 3.658, 6.167], [10.016, 6.99, 10.586], [2.394, 9.953, 11.189], [4.859, 0.7, 7.122], [10.525, 4.244, 9.021], [3.192, 7.407, 11.673], [5.766, 2.997, 12.313], [3.263, 0.778, 7.556], [5.82, 3.347, 9.053], [3.263, 4.907, 10.712], [3.914, 7.117, 8.602], [10.159, 9.804, 7.439], [5.099, 1.809, 11.432], [6.037, 6.415, 6.617], [4.265, 3.652, 8.583], [10.288, 3.77, 12.257], [5.719, 1.946, 9.914], [1.582, 3.755, 8.965], [4.167, 6.194, 11.187], [0.844, 1.93, 6.282], [7.196, 6.24, 7.775], [6.655, 10.052, 5.424], [10.175, 5.834, 5.296], [1.048, 1.704, 10.938], [10.483, 5.623, 9.842], [2.39, 1.992, 6.845], [0.832, 7.917, 10.557], [2.454, 0.987, 10.653], [7.415, 8.677, 5.819], [9.422, 9.259, 11.808], [9.663, 3.156, 9.848], [3.016, 0.929, 9.138], [9.21, 0.554, 7.951], [8.287, 7.394, 8.194], [10.181, 2.498, 11.233], [6.299, 2.237, 5.561], [8.869, 8.301, 5.174], [2.357, 8.425, 10.672], [10.222, 1.77, 7.482], [7.761, 4.688, 12.41], [7.184, 10.295, 10.95], [6.31, 4.434, 11.788], [7.6, 8.695, 7.461], [9.192, 0.294, 9.512], [2.43, 9.941, 7.085], [9.312, 4.964, 12.719], [2.814, 8.872, 19.142], [8.767, 4.011, 19.283], [7.3, 6.281, 20.688], [7.406, 9.963, 24.404], [3.777, 10.451, 18.774], [3.855, 1.052, 20.694], [3.907, 9.965, 24.405], [7.597, 6.477, 15.117], [9.164, 6.508, 18.671], [5.786, 2.798, 16.992], [8.995, 5.055, 16.752], [5.652, 7.56, 22.401], [2.533, 1.663, 18.486], [4.572, 9.785, 17.039], [5.65, 3.562, 23.977], [10.904, 7.524, 24.362], [2.154, 10.284, 22.592], [3.904, 4.711, 24.415], [6.164, 6.937, 18.312], [7.401, 2.269, 24.348], [7.758, 8.89, 20.163], [3.904, 11.4, 22.872], [2.146, 2.314, 22.392], [7.406, 11.4, 22.875], [5.65, 2.309, 22.392], [10.76, 9.948, 14.426], [10.905, 11.404, 22.878], [10.906, 9.967, 24.41], [10.943, 1.249, 20.79], [5.655, 10.282, 22.586], [9.154, 2.313, 22.396], [5.656, 8.816, 23.982], [5.345, 2.62, 20.334], [10.443, 4.933, 18.434], [2.151, 3.562, 23.982], [1.975, 7.484, 20.228], [7.399, 4.711, 24.405], [9.376, 2.385, 20.3], [9.306, 7.603, 20.324], [2.172, 2.452, 20.319], [9.157, 8.816, 23.983], [7.896, 2.447, 16.83], [7.402, 6.151, 22.881], [3.903, 6.151, 22.888], [7.109, 10.463, 19.231], [3.909, 5.428, 17.84], [2.155, 8.818, 23.987], [10.902, 2.272, 24.353], [6.112, 8.932, 15.332], [6.173, 3.779, 18.963], [11.139, 3.619, 19.835], [10.904, 6.154, 22.888], [9.157, 7.562, 22.4], [7.356, 5.306, 18.35], [10.866, 6.183, 20.766], [7.423, 1.431, 20.693], [9.155, 5.036, 22.595], [9.158, 10.285, 22.59], [3.941, 6.738, 20.717], [3.904, 7.523, 24.358], [10.877, 8.703, 20.223], [3.9, 2.269, 24.343], [2.153, 5.038, 22.6], [7.407, 7.52, 24.353], [2.074, 2.426, 16.633], [5.379, 9.502, 19.715], [5.649, 5.033, 22.59], [9.152, 3.565, 23.982], [10.901, 4.713, 24.414], [5.73, 7.541, 20.201], [6.325, 4.708, 16.644], [2.15, 7.565, 22.404], [2.728, 6.615, 16.043], [6.31, 8.503, 12.522], [8.713, 8.638, 13.899], [7.423, 10.536, 13.426], [9.588, 11.225, 16.16], [5.912, 10.087, 16.288], [8.998, 5.959, 15.472], [3.73, 3.662, 20.45], [10.381, 2.752, 17.395], [11.06, 11.022, 15.39], [0.977, 1.934, 14.911], [9.187, 1.806, 17.211], [9.926, 7.129, 15.585], [1.631, 4.486, 17.036], [9.493, 5.008, 14.341], [1.61, 6.368, 18.418], [3.919, 2.854, 16.326], [8.98, 1.11, 18.616], [5.513, 1.398, 18.633], [5.222, 6.731, 16.031], [1.565, 10.816, 16.533], [6.515, 9.969, 12.342], [7.096, 9.979, 17.315], [5.229, 0.356, 12.189], [2.57, 5.773, 17.28], [5.87, 1.025, 15.801]]}, "run_times": ["melt and quench of 2 cells with the learned potential PET-MAD, 64 runs (170 atoms): 2,454 to 5,757 s each on 4 vCPUs (AMD EPYC, Intel Xeon).", "r²SCAN relaxation, 128 runs (170 atoms): 108 to 1,222 s each on 16 vCPUs (AMD EPYC, Intel Xeon).", "HSE06 single point, 4 runs (170 atoms): 408 to 921 s each on 16 vCPUs (AMD EPYC, Intel Xeon)."]}